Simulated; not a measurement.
{"formula": "Cs2La2HfSe6", "space_group": "C2/m", "property": "effective masses", "method": {"name": "r²SCAN+rVV10 without spin–orbit coupling or phonons, as the bare bands' conductivity masses, averaged over each edge's carriers at 300 K", "program": "The DFT code and BoltzTraP2 26.3.1", "known_error": "In our tests against HSE06 with spin–orbit coupling, r²SCAN's mean masses were 8% off for the electrons of 12 semiconductors and 13% off for the holes of nine, which were mostly too light."}, "notes": ["A carrier's mass is the harmonic mean over directions.", "The distance to the next band is the least at one k-point, among the states within 0.1 eV of the edge.", "Coordinates of k are in the reciprocal axes of the conventional cell.", "The remaining notes are on the crystal's structure and ground state.", "The gap in r²SCAN+rVV10 is typically 20 to 30% too narrow, by our tests.", "With spin–orbit coupling a gap in r²SCAN+rVV10 is usually too narrow, so it needn't be nearer the real one than the gap without."], "values": {"electron_mass_mₑ": 0.8, "electron_masses_by_direction_mₑ": {"along b": 0.46, "at 7° from [101]": 0.86, "at 4° from [10−1]": 2.5}, "electron_density_of_states_mass_mₑ": 0.92, "effective_density_of_conduction_states_at_300_K_per_cm3": 2.2e+19, "conduction_bottom_at": "zone-boundary point k = (0, 1, 0)", "distance_to_the_next_conduction_band_eV": 0.19, "hole_mass_mₑ": 1.2, "hole_masses_by_direction_mₑ": {"along b": 0.71, "along a": 1.0, "normal to the ab plane": 17}, "hole_density_of_states_mass_mₑ": 2.1, "effective_density_of_valence_states_at_300_K_per_cm3": 7.8e+19, "valence_top_at": "Γ", "distance_to_the_next_valence_band_eV": 0.0}, "structure": {"cell": {"a": 7.378, "b": 12.624, "c": 8.801, "beta": 106.96}, "sites": [["Cs", "4g", 0, 0.1737, 0], ["La", "4h", 0, 0.3335, 0.5], ["Hf", "2c", 0, 0, 0.5], ["Se", "4i", 0.2361, 0, 0.3159], ["Se", "8j", 0.217, 0.1512, 0.6854]], "relaxed_in": "r²SCAN+rVV10", "starting_structure": "a calculated one from the Alexandria database"}, "ground_state": {"method": "r²SCAN+rVV10", "program": "dft", "energy_above_hull_meV_per_atom": 39, "magnetic_order": "none"}, "run_times": {"this_property": ["r²SCAN+rVV10 single point with band energies, 6 runs (11 atoms, 24 k-points): from 6 s (bands at 55 k-points) to 32 s (bands at 320 k-points) on 16 vCPUs, summing to 2.0 min.", "BoltzTraP2, band interpolation and Boltzmann transport (11 atoms, 7 bands, 603 irreducible k-points): 27 s on 4 vCPUs (AMD EPYC).", "Together these used 34 vCPU-minutes."]}}